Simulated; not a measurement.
{"formula": "SrZrO3", "space_group": "P4mm", "property": "effective masses", "method": {"name": "r²SCAN without spin–orbit coupling or phonons, as the bare bands' conductivity masses, averaged over each edge's carriers at 300 K", "program": "The DFT code and BoltzTraP2 26.3.1", "known_error": "In our tests against HSE06 with spin–orbit coupling, r²SCAN's mean masses were 8% off for the electrons of 12 semiconductors and 13% off for the holes of nine, which were mostly too light."}, "notes": ["A carrier's mass is the harmonic mean over directions.", "The distance to the next band is the least at one k-point, among the states within 0.1 eV of the edge.", "The remaining notes are on the crystal's structure and ground state.", "The gap in r²SCAN is typically 20 to 30% too narrow, by our tests."], "values": {"electron_mass_mₑ": 0.63, "electron_masses_by_direction_mₑ": {"in the ab plane": 0.45, "along c": 2.7}, "electron_density_of_states_mass_mₑ": 0.81, "effective_density_of_conduction_states_at_300_K_per_cm3": 1.8e+19, "conduction_bottom_at": "Γ", "distance_to_the_next_conduction_band_eV": 0.26, "hole_mass_mₑ": 1.8, "hole_masses_by_direction_mₑ": {"in the ab plane": 2.5, "along c": 1.2}, "hole_density_of_states_mass_mₑ": 6.5, "effective_density_of_valence_states_at_300_K_per_cm3": 4.1e+20, "valence_top_at": "A", "distance_to_the_next_valence_band_eV": 0.0}, "structure": {"cell": {"a": 4.138, "c": 4.184}, "sites": [["Sr", "1a", 0, 0, 0], ["Zr", "1b", 0.5, 0.5, 0.4603], ["O", "1b", 0.5, 0.5, 0.9435], ["O", "2c", 0.5, 0, 0.4211]], "relaxed_in": "r²SCAN", "starting_structure": "a calculated one from the Materials Project"}, "ground_state": {"method": "r²SCAN", "program": "dft", "energy_above_hull_meV_per_atom": 49, "magnetic_order": "none"}, "notes_on_the_results": {"notes": ["Two bands meet at the valence top, to within 5 meV.", "The remaining notes are on the crystal's structure and ground state.", "The crystal lies 49 meV per atom above another structure of this formula, a measured one (COD 1528398) in space group Pnma."]}, "run_times": {"this_property": ["r²SCAN single point with band energies, 7 runs (5 atoms, 128 k-points): from 4 s (bands at 1 k-point) to 19 s (bands at 320 k-points) on 4 vCPUs (AMD EPYC), summing to 72 s.", "BoltzTraP2, band interpolation and Boltzmann transport (5 atoms, 6 bands, 604 irreducible k-points): 42 s on 4 vCPUs (AMD EPYC).", "Together these used 7.6 vCPU-minutes."]}}